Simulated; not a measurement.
{"formula": "Cu2CdGeSe2S2", "space_group": "Fmm2", "property": "elastic stiffness", "method": {"name": "r²SCAN, from the stresses under strains of about 1% with the atoms relaxed, at 0 K", "program": "our DFT code", "known_error": "In our tests of r²SCAN on semiconductors and insulators without moments, the bulk modulus was typically 6% from the measured one (167 crystals), and the shear modulus 4%, mostly too high (57)."}, "notes": ["The constants are the independent ones, in Voigt's notation, with x along a and y in the plane of a and b.", "The first three moduli are a polycrystal's, as Hill's means of Reuss's and Voigt's bounds, and they give the sound speeds and the Debye temperature. The hydrostatic bulk modulus is a single crystal's, in the limit of zero pressure. The minimum conductivity is Cahill's estimate of what vibrations alone would carry in the same solid fully disordered, at high temperature, and isn't the crystal's.", "An elastically stable crystal can still have unstable vibrations.", "The remaining notes are on the crystal's structure and ground state.", "r²SCAN puts Cu's and Ag's filled d levels too high, so such a compound's gap is typically 0.6 to 1.1 eV too narrow, and can close."], "structure": {"cell": {"a": 7.944, "b": 7.976, "c": 10.792}, "sites": [["Cu", "8b", 0.25, 0.25, 0], ["Cd", "4a", 0, 0, 0.228], ["Ge", "4a", 0, 0, 0.7329], ["Se", "8c", 0, 0.2324, 0.8714], ["S", "8d", 0.2248, 0, 0.6024]], "relaxed_in": "r²SCAN", "starting_structure": "a calculated one from the Open Quantum Materials Database"}, "values": {"bulk_modulus_GPa": 70.0, "shear_modulus_GPa": 26.9, "young_modulus_GPa": 71.6, "poisson_ratio": 0.33, "elastically_stable": true, "elastic_constants_GPa": {"C11": 113, "C12": 37.7, "C13": 59.3, "C22": 124, "C23": 56.3, "C33": 87.6, "C44": 35.7, "C55": 36.7, "C66": 16.3}, "density_g_per_cm3": 5.19, "hydrostatic_bulk_modulus_GPa": 69.8, "bulk_modulus_bounds_GPa": [69.8, 70.1], "shear_modulus_bounds_GPa": [24.7, 29.2], "universal_anisotropy_index": 0.9, "bulk_over_shear_modulus": 2.6, "young_moduli_along_x_y_z_GPa": [73.2, 87.5, 44.5], "linear_compressibilities_along_x_y_z_per_TPa": [4.44, 4.1, 5.77], "longitudinal_sound_speed_km_per_s": 4.52, "transverse_sound_speed_km_per_s": 2.28, "mean_sound_speed_km_per_s": 2.55, "debye_temperature_K": 274, "minimum_lattice_thermal_conductivity_W_per_m_K": 0.66}, "ground_state": {"method": "r²SCAN", "program": "our DFT code", "energy_above_hull_meV_per_atom": 16, "magnetic_order": "none"}, "repeats": [{"of": "small strains", "report": ["VASP relaxed and strained the crystal again, in r²SCAN.", "Elastic constants in GPa (atoms relaxed under strains of about 1%, x along a and y in the plane of a and b): C₁₁ = 115, C₁₂ = 38.0, C₁₃ = 59.8, C₂₂ = 124, C₂₃ = 56.9, C₃₃ = 88.2, C₄₄ = 36.4, C₅₅ = 37.4, C₆₆ = 16.5.", "A polycrystal, by Hill's mean: bulk modulus 70.6 GPa, shear modulus 27.3 GPa, Young's modulus 72.5 GPa, Poisson's ratio 0.33."], "run_times": {"this_calculation": ["The learned potential PET-OMat, finite-difference Hessian to precondition DFT's relaxation, 7 runs (8 atoms): 9 to 12 s each on 4 vCPUs (AMD EPYC), summing to 74 s."]}}], "run_times": {"this_property": ["Our DFT code, r²SCAN relaxation in a fixed cell for the elastic constants, 6 runs (8 atoms, 12×12×12 k-mesh): from 2.0 min (5 steps) to 6.6 min (7 steps) on 16 vCPUs (AMD EPYC), summing to 22 min."]}}